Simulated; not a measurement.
{"formula": "ZrNi5", "space_group": "F-43m", "property": "Raman spectrum", "method": {"name": "harmonic modes at Γ, from force constants by displacements in r²SCAN", "program": "The DFT code, with our own scripts for the modes and their symmetries", "known_error": "In our tests on 8 metals, half of 23 measured Raman lines were met within 2.1%, but three were 13 to 15% off."}, "notes": ["The lines' areas aren't calculated.", "Scattering by magnons is left out.", "The k-points can move a metal's low modes far: in our tests a denser mesh raised one by half in one metal, and made a large imaginary one real in another.", "The remaining notes are on the crystal's structure and ground state.", "r²SCAN can give a metal moments that are too large, or that the real one lacks, and can choose the wrong order."], "caution": "Some of these results are doubtful; see the notes after them.", "values": {"lines_allowed_by_symmetry": 5, "strongest_line_cm-1": null, "strongest_line_percent_of_area": null, "strongest_line_efficiency_1e-9_per_cm_per_sr": null, "total_efficiency_1e-9_per_cm_per_sr": null, "lines": [{"frequency_cm-1": 139, "symmetry": "T2", "kinetic_energy_and_motion": "Ni 100%"}, {"frequency_cm-1": 189, "symmetry": "T2", "kinetic_energy_and_motion": "Zr 74%, Ni 26%"}, {"frequency_cm-1": 243, "symmetry": "E", "kinetic_energy_and_motion": "Ni 100%"}, {"frequency_cm-1": 301, "symmetry": "T2", "kinetic_energy_and_motion": "Ni 98%"}, {"frequency_cm-1": 399, "symmetry": "A1", "kinetic_energy_and_motion": "Ni 100%"}], "optical_modes_by_where_symmetry_allows_them": {"Raman": "A1 + E", "Raman and infrared": "3T2", "neither Raman nor infrared": "T1"}}, "structure": {"cell": {"a": 6.647}, "sites": [["Zr", "4a", 0, 0, 0], ["Ni", "4c", 0.25, 0.25, 0.25], ["Ni", "16e", 0.6235, 0.6235, 0.6235]], "relaxed_in": "r²SCAN", "starting_structure": "a calculated one from the Materials Project"}, "ground_state": {"method": "r²SCAN", "program": "dft", "energy_above_hull_meV_per_atom": 0, "magnetic_order": "ferromagnetic"}, "notes_on_the_results": {"notes": ["In r²SCAN the crystal has no gap, so any laser would be in resonance.", "A separate calculation of its harmonic spectrum, by frozen waves, found no imaginary mode at its own wavevectors."]}, "run_times": {"this_property": ["r²SCAN finite-difference Γ-point phonons with their ground state (6 atoms, 11×11×11 k-mesh, spin-polarised): 2.4 min on 16 vCPUs (AMD EPYC)."]}}